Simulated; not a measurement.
{"formula": "Ca3Ce2PuP6", "space_group": "C2/m", "property": "relaxed structure and formation energy", "method": {"name": "r²SCAN", "program": "dft", "known_error": "On compounds of Pa to Cm in our tests, with or without rVV10, it missed over 50 measured formation enthalpies by 0.07 to 0.08 eV per atom and 147 volumes by 2.2% on average."}, "notes": ["A learned potential took the relaxation's first steps, and DFT finished it. No distortion of lower symmetry was looked for, except any that an order of spins or orbitals brings, so the crystal may be unstable against one.", "The hull is built from a list of measured and predicted phases of these elements, in the same method. Most of those were relaxed by a learned potential and then loosely by DFT, which in a few left the potential's cell as it was.", "In our tests the cohesive energies of Th to Cm missed by up to 1 eV per atom.", "The density takes Pu's mass number as 244.", "A label such as Ca1 counts that element's sites, in the structure's order.", "Our list of phases has no other structure of this formula, so none was compared.", "r²SCAN leaves the 4f electron of trivalent Ce at the Fermi level, which can make an insulator a metal. A partly filled 4f shell has several states in r²SCAN, and a calculation can end in one that is up to 0.1 eV per atom above the lowest.", "A partly filled 5f shell has several states in r²SCAN, and a calculation can end in one that is up to 0.1 eV per atom above the lowest, with another gap and another ranking of the magnetic orders.", "The moments on plutonium are the spins alone, without the orbital moment, which opposes the spin and is usually as large or larger. The real moments on plutonium, and their order, may be quite different, or they may vanish. With five 5f electrons plutonium's real moment is about 1 μB at most, and with six it is zero, so a larger spin here doesn't mean a larger real moment.", "Plutonium has no stable isotope, so this crystal is radioactive.", "r²SCAN can choose the wrong magnetic order, or give one to a crystal that really has none."], "caution": "Some of these results are doubtful; see the notes after them.", "structure": {"cell": {"a": 7.139, "b": 12.374, "c": 7.065, "beta": 109.73}, "sites": [["Ca", "2a", 0, 0, 0], ["Ca", "4g", 0, 0.3327, 0], ["Ce", "4h", 0, 0.1669, 0.5], ["Pu", "2d", 0, 0.5, 0.5], ["P", "4i", 0.2477, 0, 0.7303], ["P", "8j", 0.2421, 0.3346, 0.7316]], "relaxed_in": "r²SCAN", "before_relaxation": {"source": "a calculated one from the Alexandria database", "space_group": "C2/m", "cell": {"a": 7.14, "b": 12.363, "c": 7.043, "beta": 109.74}, "sites": [["Ca", "2a", 0, 0, 0], ["Ca", "4g", 0, 0.3324, 0], ["Ce", "4h", 0, 0.1665, 0.5], ["Pu", "2d", 0, 0.5, 0.5], ["P", "4i", 0.2487, 0, 0.7294], ["P", "8j", 0.2409, 0.3359, 0.7304]]}}, "values": {"formation_energy_eV_per_atom": -1.475, "energy_above_hull_meV_per_atom": 8, "cohesive_energy_eV_per_atom": 4.62, "band_gap_eV": 0.45, "gap_is_direct": false, "least_direct_gap_eV": 0.49, "density_g_per_cm3": 4.69, "volume_Å3_per_atom": 24.48, "magnetic_order": "antiferromagnetic", "kind_of_order_is_decided_in_this_method": true, "net_moment_μB_per_formula_unit": 0.0, "dimensions_of_bonding": 3, "is_polar": false, "nearest_neighbours_Å": {"Pu–P": 2.81, "Ce–P": 2.84, "Ca–P": 2.97}, "neighbours": {"Ca1": "6 P (4 at 2.97 and 2 at 3.01 Å) [CaP₆ octahedron]", "Ca2": "6 P (4 at 2.97 and 2 at 2.99 Å) [CaP₆ octahedron]", "Ce": "6 P (2 at 2.84 and 4 at 2.85 Å) [CeP₆ octahedron, angles 86 to 94°]", "Pu": "6 P (2 at 2.81 and 4 at 2.82 Å) [PuP₆ octahedron, angles 87 to 93°]", "P1": "1 Pu at 2.81 Å, 2 Ce at 2.85 Å and 3 Ca (2 at 2.97 and 1 at 3.01 Å)", "P2": "1 Pu at 2.82 Å, 2 Ce at 2.84 and 2.85 Å and 3 Ca (2 at 2.97 and 1 at 2.99 Å)"}, "lowest_mixture_of_other_formulas": [{"formula": "CaP", "space_group": "P-62m", "share_of_atoms": 0.467, "formation_energy_eV_per_atom": -1.283, "structure_is_from": "the Materials Project"}, {"formula": "CePuP2", "space_group": "R-3m", "share_of_atoms": 0.333, "formation_energy_eV_per_atom": -1.636, "structure_is_from": "Alexandria"}, {"formula": "CaCe5P6", "space_group": "C2/m", "share_of_atoms": 0.2, "formation_energy_eV_per_atom": -1.693, "structure_is_from": "Alexandria"}], "energy_above_that_mixture_meV_per_atom": 8}, "notes_on_the_results": {"notes": ["Through its 6 P, each Ca shares edges with 6 Ca, 4 Ce and 2 Pu, and corners with 4 Ce and 2 Pu. Through its 6 P, Ce shares edges with 6 Ca, 3 Ce and 3 Pu, and corners with 6 Ca. Through its 6 P, Pu shares edges with 6 Ca and 6 Ce, and corners with 6 Ca.", "The formation energy is relative to fcc Ca, fcc Ce, distorted δ-Pu (not its usual form, antiferromagnetic in r²SCAN, unlike the real metal) and black P (measured enthalpies usually start from red P or else from white P, which lies higher).", "Its gap is called direct or indirect in the zone of the magnetic cell, which is twice as large as the crystal's primitive cell and folds its bands. Spin–orbit coupling, which is left out, splits the 5f bands of plutonium, and may change the band gap markedly.", "Its bands and formation energy have no values with spin–orbit coupling, since the further runs for that didn't find the crystal's gap again, even without the coupling. In r²SCAN their gaps are 0.42 eV with it and 0.35 eV without it, on their own k-mesh.", "In r²SCAN, a gap as narrow as this crystal's is often half the real one, or less.", "Its Ce comes out tetravalent, with no moment, which is doubtful in a compound without N, O, F or Cl: in our tests Ce was trivalent in all 30 such compounds that had a gap and a measured structure, though most of their formulas ask for that. So the real crystal, if it exists, may have moments on Ce, and then a narrower gap or none, whatever the method's usual error."]}, "run_times": {"relaxation_and_ground_state": ["The learned potential PET-OMat, first guess at the structure, which DFT may not use (12 atoms): 6 s on 4 vCPUs (AMD EPYC).", "r²SCAN single point, 2 runs (12 atoms, spin-polarised): 3.2 min (4×4×4 k-mesh, light settings) and 9.0 min (36 k-points) on 4 vCPUs (Intel Xeon).", "r²SCAN single point, 10 runs (spin-polarised): from 36 s (24 atoms, 32 k-points, light settings) to 21 min (24 atoms, 80 k-points) on 16 vCPUs (Intel Xeon), summing to 48 min.", "r²SCAN relaxation, with its SCF unconverged (12 atoms, 4×4×4 k-mesh, spin-polarised): 74 s on 16 vCPUs (Intel Xeon).", "r²SCAN relaxation, 2 runs (spin-polarised): 7.2 min (12 atoms, 4×4×4 k-mesh, 6 steps) and 11 min (24 atoms, 80 k-points, 4 steps) on 16 vCPUs (Intel Xeon).", "r²SCAN single point with band energies, 5 runs (24 atoms, spin-polarised): from 86 s (24 k-points, bands at 14 k-points) to 16 min (80 k-points, bands at 145 k-points) on 16 vCPUs (Intel Xeon), summing to 43 min.", "r²SCAN+SOC single point with band energies, 2 runs (24 atoms, 24 k-points): 18 min (bands at 14 k-points) and 93 min (with a search for the band edges over many further k-points) on 16 vCPUs (Intel Xeon).", "Together these used 60 vCPU-hours."]}}